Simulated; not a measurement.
{"title": "HF breaking the last Si–N back bond of (*N)SiF₃, on amorphous Si₃N₄ with 4.3 NH₂ and 4.3 NH per nm² (after 2 HF), at site 1", "sort": "cleavage of the last back bond", "process": "chemical etching, by neutral molecules or atoms in a vacuum, with no ions, light or solvent", "equation": "(*N)SiF₃ + HF(g) → *NH + SiF₄(g)", "notation": "A star marks an atom that is bound to the rest of the solid, a dot a dangling bond, and (g) one molecule or atom in the gas.", "surface": "amorphous Si₃N₄ with 4.3 NH₂ and 4.3 NH per nm². On the reacting Si atom, F took the place of NH₂. The surface had already been through (*N)₃SiF + HF(g) → (*N)₂SiF₂ + *NH. Then came (*N)₂SiF₂ + HF(g) → (*N)SiF₃ + *NH. Each earlier step gave the lowest such product that a search found, whatever its barrier. The values are those of this slab's site 1 alone, and a glass's other sites can differ widely, even with the same formula.", "molecules": ["HF, hydrogen fluoride"], "series": [{"series": "A molecule breaks one of a surface atom's bonds (the proton's relay: none; the surface: amorphous Si₃N₄ with 4.3 NH₂ and 4.3 NH per nm²; the site: 1; the bond: to *N (a back bond); the atom's end groups: F₃; the atom's bonds to the solid: 1; the earlier steps: 2 × HF)", "what_changes": "the etchant", "here": "HF"}, {"series": "A molecule breaks one of a surface atom's bonds (the etchant: HF; the surface: amorphous Si₃N₄ with 4.3 NH₂ and 4.3 NH per nm²; the site: 1; the bond: to *N (a back bond); the atom's end groups: F₃; the atom's bonds to the solid: 1; the earlier steps: 2 × HF)", "what_changes": "the proton's relay", "here": "none"}, {"series": "A molecule breaks one of a surface atom's bonds (the etchant: HF; the proton's relay: none; the atom's end groups: F₃; the atom's bonds to the solid: 1; the earlier steps: 2 × HF; the kind of bond: one to the solid)", "what_changes": "the surface and its site", "here": "amorphous Si₃N₄ with 4.3 NH₂ and 4.3 NH per nm²; site 1; (*N)SiF₃; bond to *N (a back bond)"}, {"series": "A molecule breaks one of a surface atom's bonds (the etchant: HF; the proton's relay: none; the surface: amorphous Si₃N₄ with 4.3 NH₂ and 4.3 NH per nm²; the site: 1; the atom's end groups at first: F; the kind of bond: one to the solid; the earlier steps' gas: HF)", "what_changes": "the number of earlier steps on that atom", "here": "2, (*N)SiF₃, bond to *N (a back bond)"}], "method": {"slab": "The slab was cut from a glass that learned NEP potentials quenched from the melt, and that r²SCAN+rVV10 relaxed to zero stress. Its lower part is held, and the cut bonds there are capped with H. The learned PET-MAD-S 1.6 annealed both the glass and the slab's top, and r²SCAN+rVV10 then chose among several forms. For this record DFT relaxed all but the 39 held atoms of the slab's 107 (Si₃₁N₄₅H₂₈F₃), in a periodic cell of 10.73 by 10.87 Å at 87° (1.16 nm²) that is 25 Å high. The cell's sides and the held atoms' places were set beforehand, with our DFT code, another plane-wave PAW code.", "dft": "Plane-wave PAW DFT in VASP 6.6.1, with a cutoff of 500 eV, the Γ point alone, Gaussian smearing of 0.01 eV and a dipole correction. Each gas is one molecule in a box, at the same cutoff. The PAW datasets are VASP's F_GW_new, H_GW, N_GW_new and Si, whose projectors are applied in real space on slabs. Structures were converged on r²SCAN+rVV10's own forces, to 0.03 eV/Å unless a doubt says otherwise, by our optimiser, in which a learned potential only chooses the next point. Each energy is then a single point from a fresh start, with its total moment held at a whole number. Where a closed shell on a slab had orbitals that polarise easily, or a narrow gap, a start with opposed moments was tried too, and a triplet if that won, if the gap was narrow or, in r²SCAN+rVV10, if one atom had filled and empty levels close together. A molecule with a small gap was tried at other total moments. Other methods began from r²SCAN+rVV10's moments, and on a slab kept an open shell's total. The lowest state is given, and that search can miss a lower one. The values in HSE06-D3(BJ), rev-vdW-DF2 and RPBE are such single points on r²SCAN+rVV10's structures, and not those methods' own minima or saddles. RPBE has no dispersion term, so can put a state that dispersion binds, as it does a large adsorbed molecule, far too high. Short launches in RPBE start each run, seed its spins, and print the charges of r²SCAN+rVV10's orbitals, which they then hold still. Their energies and forces, of which VASP can warn, aren't used. HSE06's exact exchange is on VASP's coarser grid (PRECFOCK = Fast), which by an estimate puts about 1% of such cases off by 0.02 to 0.05 eV, or over 10% of a small value.", "search": "Paths were searched with the potential PET-MAD (PET-MAD-S 1.6, learned from r²SCAN without spin), with D3(BJ) added. From 1 choice of reacting atoms it relaxed 152 poses with the bonds half made, tried to climb from 2 of them to saddles, and drove the bonds from 16 other starts, and found 18 paths, repeats included. 2 of the lowest paths were then tried in DFT. The record gives one that runs downhill from the gas if there is one, and otherwise the lowest, preferring those without side reactions. Each saddle has a negative curvature in DFT, and was followed down on both sides. A lower path, or another reaction altogether, may exist. Any barrier between the gas and the path's start wasn't searched for in DFT. Beside those counts, a second search from 21 new starts, with another learned potential, offered DFT one further path. The path that is given came from it. The lowest product was also sought by a second search, from new starts. Adsorbed forms were then sought again, by 114 relaxations on PET-MAD, this time also keeping those in which a proton passes to a base. Some began on the nearby NH₂ groups, which was only tried for hydrogen halides. DFT relaxed 1 of the new forms, which gave the adsorbed complex.", "zero_point_terms": "They are harmonic, from the vibrations of 9 atoms at and around the reacting bonds, with all the others held. DFT's are from central differences of 0.03 Å, which soften the turning of an X–H, so that a free H₂'s or HF's reads up to about 200i cm⁻¹. "}, "known_errors": ["Where 17 saddles from the same search were set against experiments, mostly for small molecules on silicon and metals, r²SCAN+rVV10's energy from the gas was off by 0.38 eV on average (70% of their mean size), and too low in 16. Against seven measured activation energies of eliminations from silanes, halodisilanes and germanes in the gas, r²SCAN+rVV10 with zero-point terms was off by 0.18 eV on average (8%), and missed our mark on the changes between like reactions (0.28 eV off, or about 100% of their mean size). On those molecules ωB97M-V (7%) and CCSD(T) (5%) met our marks. The highest step of one atom's removal didn't predict the measured activation energies of eight whole etches of Si and SiO₂, and missed our mark. Three of those, all by halogens or their atoms, had a stage for which no path to a stable product was found, and the other five were off by 0.8 eV on average (about 80%). These checks, and any counts of repeated searches, are from calculations in our DFT code, another code. The quickest 26 of 28 steps that were searched afresh in both codes had the same sort of outcome, though in one a search found only a part of the path. Their r²SCAN+rVV10 barriers and other energies differed by a mean 0.018 eV (under 2%), and by at most 0.05 eV but for two reaction energies (0.13 and 0.28 eV), whose searches probably found different products. The other 2 weren't compared.", "In a random 44 steps with a whole barrier, a harder search from another seed moved that by a mean 0.04 eV (3%), and lowered no highest saddle by over 0.05 eV, but in two it found only a barrier 0.3 or 0.5 eV (5 or 48%) higher. Of eight with a partial or stray path, it lowered one by 1.05 eV (75% of those barriers' mean). Of 11 with no barrier, it gave a saddle in one. ", "Energies are electronic ones, extrapolated to no smearing, with no zero-point, thermal or entropy terms and no spin–orbit coupling. They hold for this slab and coverage, and the slab's size wasn't varied for this case.", "A lower adsorbed form may still lie nearby. ", "A surface that earlier steps prepared may not be in its lowest form. "], "doubts": ["This is one patch of 1.2 nm² of one glass, whose sites differ from each other and from other patches'. Its top has tetrahedra that share an edge, which may be unusually reactive.", "Some of these results are doubtful; see the notes after them."], "reacting_bonds": {"mechanism_searched": "The reacting Si atom gains F, and the N atom from which it parts gains H.", "site_and_mechanism": "directly", "bonds_to_form": ["Si71–F108", "N70–H109"], "bonds_to_break": ["F108–H109", "Si71–N70"]}, "outcome": "Two saddles were found on the path.", "values": [{"quantity": "barrier", "definition": "The energy of saddle 1 less that of the adsorbed complex. It's the path's largest rise from a minimum to a later saddle. The path itself starts 0.59 eV above the latter, and no barrier between those two was calculated.", "eV": {"r²SCAN+rVV10": 1.33, "HSE06-D3(BJ)": 1.42, "rev-vdW-DF2": 1.31, "RPBE": 1.4}, "agreement": "The slab's 3 methods with dispersion span 0.11 eV, or 8% of r²SCAN+rVV10's value.", "zero_point_term_to_add_eV": {"r²SCAN+rVV10": -0.05}}, {"quantity": "saddle's energy from the gas", "definition": "The energy of saddle 1 less that of the reactants apart. It's negative where the saddle lies below the gas's level.", "eV": {"r²SCAN+rVV10": 0.48, "HSE06-D3(BJ)": 0.65, "rev-vdW-DF2": 0.5, "RPBE": 0.92}, "agreement": "The slab's 3 methods with dispersion agree on the sign, and span 0.17 eV, or 35% of r²SCAN+rVV10's value. RPBE, without dispersion, has the same sign as r²SCAN+rVV10.", "zero_point_term_to_add_eV": {"r²SCAN+rVV10": 0.0}}, {"quantity": "reverse barrier", "definition": "The energy of saddle 1 less that of the path's end. It's the largest such rise on the way back from the path's end.", "eV": {"r²SCAN+rVV10": 1.0, "HSE06-D3(BJ)": 1.0, "rev-vdW-DF2": 0.9, "RPBE": 1.25}, "agreement": "The slab's 3 methods with dispersion span 0.10 eV, or 10% of r²SCAN+rVV10's value.", "zero_point_term_to_add_eV": {"r²SCAN+rVV10": -0.1}}, {"quantity": "adsorption energy", "definition": "The energy of the adsorbed complex less that of the reactants apart. It's negative where the gas binds, before it reacts. Only places near the reacting sites were searched.", "eV": {"r²SCAN+rVV10": -0.85, "HSE06-D3(BJ)": -0.76, "rev-vdW-DF2": -0.8, "RPBE": -0.48}, "agreement": "The slab's 3 methods with dispersion agree on the sign, and span 0.09 eV, or 11% of r²SCAN+rVV10's value. RPBE, without dispersion, has the same sign as r²SCAN+rVV10.", "zero_point_term_to_add_eV": {"r²SCAN+rVV10": 0.05}}, {"quantity": "reaction energy", "definition": "The energy of the products apart less that of the reactants apart. It's negative where the step releases energy. The surface after was relaxed from this path's end, and may not be in its lowest form.", "eV": {"r²SCAN+rVV10": -0.14, "HSE06-D3(BJ)": 0.03, "rev-vdW-DF2": -0.11, "RPBE": -0.52}, "agreement": "The slab's 3 methods with dispersion lie on both sides of zero, and span 0.17 eV, or 121% of r²SCAN+rVV10's value. RPBE, without dispersion, has the same sign as r²SCAN+rVV10.", "zero_point_term_to_add_eV": {"r²SCAN+rVV10": 0.08}}, {"quantity": "reaction energy before anything leaves", "definition": "The energy of the path's end less that of the reactants apart.", "eV": {"r²SCAN+rVV10": -0.52, "HSE06-D3(BJ)": -0.34, "rev-vdW-DF2": -0.4, "RPBE": -0.33}, "agreement": "The slab's 3 methods with dispersion agree on the sign, and span 0.18 eV, or 35% of r²SCAN+rVV10's value. RPBE, without dispersion, has the same sign as r²SCAN+rVV10.", "zero_point_term_to_add_eV": {"r²SCAN+rVV10": 0.1}}, {"quantity": "desorption energy of what leaves", "definition": "The energy of the products apart less that of the path's end. It includes the surface's relaxation afterwards, and no barrier to it was searched for.", "eV": {"r²SCAN+rVV10": 0.38, "HSE06-D3(BJ)": 0.38, "rev-vdW-DF2": 0.29, "RPBE": -0.19}, "agreement": "The slab's 3 methods with dispersion agree on the sign, and span 0.09 eV, or 24% of r²SCAN+rVV10's value. RPBE, without dispersion, has the opposite sign to r²SCAN+rVV10.", "zero_point_term_to_add_eV": {"r²SCAN+rVV10": -0.02}}], "rate_constants": {"about": "log₁₀ of rates in s⁻¹ over one saddle at one site, by harmonic transition-state theory. Each takes its method's energies, and r²SCAN+rVV10's quantum vibrations of the atoms that the zero-point terms cover, with those under 50 cm⁻¹ raised to that. The spread is that of the methods with dispersion. It isn't the whole error, since tunnelling, other paths, anharmonic motion and the other atoms' entropy are left out. None is given where a barrier is too low for the theory, or from a molecule that the method binds by under 3kT. They haven't been checked against measurements, and aren't rates of growth or etching.", "tables": [{"of": "From the gas over saddle 1. It's for a free site and an ideal gas at 1 Torr, and holds while adsorbed molecules mostly desorb again. None is given where they would mostly fill the site.", "rates": [{"celsius": 250, "log10_per_second": {"r²SCAN+rVV10": -2.2, "HSE06-D3(BJ)": -3.8, "rev-vdW-DF2": -2.4, "RPBE": -6.4}, "spread_in_decades": 1.6}, {"celsius": 600, "log10_per_second": {"r²SCAN+rVV10": -0.4, "HSE06-D3(BJ)": -1.3, "rev-vdW-DF2": -0.5, "RPBE": -2.9}, "spread_in_decades": 0.9}]}, {"of": "From the adsorbed complex over saddle 1. The molecule can desorb instead, so this doesn't rank gases by how readily they react.", "rates": [{"celsius": 25, "log10_per_second": {"r²SCAN+rVV10": -9.3, "HSE06-D3(BJ)": -10.8, "rev-vdW-DF2": -9.0, "RPBE": -10.6}, "spread_in_decades": 1.8}, {"celsius": 250, "log10_per_second": {"r²SCAN+rVV10": 0.1, "HSE06-D3(BJ)": -0.7, "rev-vdW-DF2": 0.3, "RPBE": -0.6}, "spread_in_decades": 1.0}, {"celsius": 600, "log10_per_second": {"r²SCAN+rVV10": 5.1, "HSE06-D3(BJ)": 4.6, "rev-vdW-DF2": 5.2, "RPBE": 4.7}, "spread_in_decades": 0.6}]}, {"of": "Backwards from the path's end over saddle 1. The molecule can desorb instead, so this doesn't rank gases by how readily they react.", "rates": [{"celsius": 25, "log10_per_second": {"r²SCAN+rVV10": -3.6, "HSE06-D3(BJ)": -3.5, "rev-vdW-DF2": -1.9, "RPBE": null}, "spread_in_decades": 1.7}, {"celsius": 250, "log10_per_second": {"r²SCAN+rVV10": 2.9, "HSE06-D3(BJ)": 3.0, "rev-vdW-DF2": 3.9, "RPBE": null}, "spread_in_decades": 1.0}, {"celsius": 600, "log10_per_second": {"r²SCAN+rVV10": 6.4, "HSE06-D3(BJ)": 6.4, "rev-vdW-DF2": 7.0, "RPBE": null}, "spread_in_decades": 0.6}]}]}, "notes": ["Where two minima follow each other on the path, the saddle between them wasn't located. They can differ in conformation or in bonding.", "A separate search over sites and conformers found no product of this equation alone that lies more than 0.05 eV below this path's."], "states": {"about": "All of these are r²SCAN+rVV10's, unless a key names another method. An atom's number is its place in the cell, and a bonded neighbour is any atom within about 1.3 times the sum of the covalent radii, which at a saddle can be a mere contact. Energies count from the surface before the step, with any arriving gas far away. An imaginary wavenumber is from DFT's curvature along a direction that the optimiser's model gave, so its size is roughly a lower limit. Stiff vibrations are the harmonic ones above 1300 cm⁻¹, of the atoms around the reacting bonds alone. A slab's gap and edges are those of the whole thin slab at its k-points, surface states and underside included, so they aren't the material's own. Where a molecule has no bound empty level, its LUMO is a state of its box. The dipole is the whole cell's, and is positive where its positive end is on top. Bader's charges are from VASP's smooth valence density, in basins that critic2 found, and in tests lay up to 0.23 e from those of our DFT code (about 6% of Si's, and 10% of H's). ", "in_order": [{"state": "the surface before the step", "is": "a minimum", "lengths_Å": {"Si71–N70": 1.67}, "bonded_neighbours_Å": {"N70": "Si71 1.67, Si69 1.72, Si60 1.78", "Si71": "F103 1.58, F104 1.58, F106 1.58, N70 1.67"}, "bader_charges_e": {"N70": -2.32, "Si71": 3.25}, "gap_eV": {"r²SCAN+rVV10": 3.96, "HSE06-D3(BJ)": 4.66}, "band_edges_from_the_vacuum_eV": {"r²SCAN+rVV10": {"highest_filled": -5.13, "lowest_empty": -1.17}, "HSE06-D3(BJ)": {"highest_filled": -5.77, "lowest_empty": -1.1}}, "dipole_e_Å": 0.1}, {"state": "the arriving gas", "is": "a molecule of HF", "lengths_Å": {"F108–H109": 0.92}, "stiff_vibrations_per_cm": [4055], "bonded_neighbours_Å": {"F108": "H109 0.92", "H109": "F108 0.92"}, "bader_charges_e": {"F108": -0.77, "H109": 0.77}, "homo_lumo_gap_eV": {"r²SCAN+rVV10": 9.72, "HSE06-D3(BJ)": 10.73}}, {"state": "the adsorbed complex", "is": "a minimum off the path, the lowest that was found with the gas whole, which may lie at another site", "energy_eV": -0.85, "lengths_Å": {"F108–H109": 1.06, "H109–N97": 1.4, "F108–H92": 2.0}, "stiff_vibrations_per_cm": [1761], "bonded_neighbours_Å": {"H92": "N91 1.01", "N97": "H99 1.02, H98 1.02, Si63 1.79", "F108": "H109 1.06", "H109": "F108 1.06"}, "bader_charges_e": {"H92": 0.48, "N97": -1.58, "F108": -0.81, "H109": 0.68, "sum over the atoms from the gas": -0.13}, "gap_eV": {"r²SCAN+rVV10": 4.07, "HSE06-D3(BJ)": 4.85}, "dipole_e_Å": -0.11}, {"state": "the path's start", "is": "a minimum", "energy_eV": -0.26, "lengths_Å": {"Si71–F108": 3.27, "N70–H109": 1.88, "F108–H109": 0.95, "Si71–N70": 1.69}}, {"state": "saddle 1", "is": "a saddle", "energy_eV": 0.48, "lengths_Å": {"Si71–F108": 2.12, "N70–H109": 1.2, "F108–H109": 1.24, "Si71–N70": 1.77}, "angles_deg": {"H109–F108–Si71": 65, "N70–Si71–F108": 72, "F108–H109–N70": 139, "Si71–N70–H109": 80}, "imaginary_wavenumber_per_cm": 633, "stiff_vibrations_per_cm": [1812], "bonded_neighbours_Å": {"N70": "H109 1.20, Si69 1.76, Si71 1.77, Si60 1.86", "Si71": "F103 1.58, F106 1.58, F104 1.61, F108 2.12, N70 1.77", "F108": "H109 1.24, Si71 2.12", "H109": "N70 1.20, F108 1.24"}, "bader_charges_e": {"N70": -2.2, "Si71": 3.25, "F108": -0.79, "H109": 0.59}, "gap_eV": {"r²SCAN+rVV10": 4.12, "HSE06-D3(BJ)": 4.93}, "dipole_e_Å": -0.22}, {"state": "intermediate 1", "is": "a minimum", "energy_eV": -0.43, "lengths_Å": {"Si71–F108": 1.63, "N70–H109": 1.03, "F108–H109": 2.49, "Si71–N70": 2.03}, "stiff_vibrations_per_cm": [3383], "bonded_neighbours_Å": {"N70": "H109 1.03, Si69 1.79, Si60 1.86, Si71 2.03", "Si71": "F103 1.60, F104 1.62, F106 1.62, F108 1.63, N70 2.03", "F108": "Si71 1.63", "H109": "N70 1.03"}, "bader_charges_e": {"N70": -1.98, "Si71": 3.27, "F108": -0.86, "H109": 0.46}, "gap_eV": {"r²SCAN+rVV10": 4.09, "HSE06-D3(BJ)": 4.86}, "dipole_e_Å": -0.22}, {"state": "intermediate 2", "is": "a minimum", "energy_eV": -0.41, "lengths_Å": {"Si71–F108": 1.61, "N70–H109": 1.02, "F108–H109": 2.61, "Si71–N70": 2.1}}, {"state": "saddle 2", "is": "a saddle", "energy_eV": -0.39, "lengths_Å": {"Si71–F108": 1.58, "N70–H109": 1.02, "F108–H109": 2.68, "Si71–N70": 2.39}, "angles_deg": {"H109–F108–Si71": 66, "N70–Si71–F108": 79, "F108–H109–N70": 75, "Si71–N70–H109": 84}, "stiff_vibrations_per_cm": [3416], "bonded_neighbours_Å": {"N70": "H109 1.02, Si69 1.75, Si60 1.81", "Si71": "F104 1.58, F103 1.58, F108 1.58, F106 1.59", "F108": "Si71 1.58", "H109": "N70 1.02"}, "bader_charges_e": {"N70": -1.94, "Si71": 3.28, "F108": -0.85, "H109": 0.43}, "gap_eV": {"r²SCAN+rVV10": 3.96, "HSE06-D3(BJ)": 4.67}, "dipole_e_Å": -0.03}, {"state": "the path's end", "is": "a minimum", "energy_eV": -0.52, "lengths_Å": {"Si71–F108": 1.56, "N70–H109": 1.02, "F108–H109": 3.22, "Si71–N70": 3.43}, "stiff_vibrations_per_cm": [3511], "bonded_neighbours_Å": {"N70": "H109 1.02, Si69 1.72, Si60 1.76", "Si71": "F104 1.56, F108 1.56, F106 1.56, F103 1.57", "F108": "Si71 1.56", "H109": "N70 1.02"}, "bader_charges_e": {"N70": -1.98, "Si71": 3.3, "F108": -0.84, "H109": 0.44}, "gap_eV": {"r²SCAN+rVV10": 3.64, "HSE06-D3(BJ)": 4.23}, "dipole_e_Å": 0.4}, {"state": "the surface after the step", "is": "a minimum", "lengths_Å": {"N70–H109": 1.01}, "stiff_vibrations_per_cm": [3556], "bonded_neighbours_Å": {"N70": "H109 1.01, Si69 1.71, Si60 1.75", "H109": "N70 1.01"}, "bader_charges_e": {"N70": -1.99, "H109": 0.45}, "gap_eV": {"r²SCAN+rVV10": 3.68, "HSE06-D3(BJ)": 4.25}, "band_edges_from_the_vacuum_eV": {"r²SCAN+rVV10": {"highest_filled": -4.45, "lowest_empty": -0.76}, "HSE06-D3(BJ)": {"highest_filled": -5.1, "lowest_empty": -0.85}}, "dipole_e_Å": 0.54}, {"state": "the leaving gas", "is": "a molecule of SiF₄", "lengths_Å": {"Si71–F108": 1.56}, "bonded_neighbours_Å": {"Si71": "F106 1.56, F104 1.56, F103 1.56, F108 1.56", "F108": "Si71 1.56"}, "bader_charges_e": {"Si71": 3.3, "F108": -0.82}, "homo_lumo_gap_eV": {"r²SCAN+rVV10": 10.5, "HSE06-D3(BJ)": 11.51}}]}, "structures": {"about": "Positions in Å of the reacting groups and the atoms that hold them, with the vacuum along +z. The minima and saddles are r²SCAN+rVV10's. The slab is periodic in its plane, so two bonded atoms may be printed a cell apart.", "the path's start": "Si60 4.50 10.65 12.24; Si69 2.19 9.31 12.89; N70 3.30 10.47 13.59; Si71 2.87 11.47 14.88; F103 2.73 10.61 16.20; F104 1.48 12.22 14.78; F106 3.99 12.54 15.18; F108 4.82 8.90 15.36; H109 4.20 9.36 14.81", "saddle 1": "Si60 4.52 10.65 12.19; Si69 2.19 9.28 12.91; N70 3.34 10.41 13.61; Si71 3.05 11.38 15.06; F103 2.61 10.59 16.35; F104 1.65 12.09 14.73; F106 3.97 12.64 15.31; F108 4.84 10.29 15.33; H109 4.18 9.95 14.34", "saddle 2": "Si60 4.50 10.64 12.24; Si69 2.20 9.30 12.92; N70 3.34 10.44 13.61; Si71 2.75 11.83 15.47; F103 2.91 10.43 16.19; F104 1.41 12.00 14.65; F106 2.41 12.78 16.70; F108 4.15 12.46 15.06; H109 3.87 9.90 14.30", "the path's end": "Si60 4.49 10.64 12.25; Si69 2.20 9.34 12.90; N70 3.27 10.54 13.51; Si71 2.49 12.68 16.07; F103 2.94 11.26 16.55; F104 1.31 12.55 15.07; F106 1.99 13.48 17.32; F108 3.74 13.41 15.49; H109 3.60 10.38 14.45"}, "notes_on_the_results": {"doubts": ["The path's start lies 0.59 eV above the adsorbed complex. No path up to it was converged, so a higher saddle may lie there."]}, "run_times": ["r²SCAN+rVV10 relaxation in VASP, with the learned potential PET-MAD choosing the steps (103 atoms): 862 s on 16 vCPUs (AMD EPYC).", "r²SCAN+rVV10 single point in VASP, after a rough start in RPBE, 25 runs (103 to 109 atoms): 157 to 246 s each on 32 vCPUs (AMD EPYC, Intel Xeon).", "search for the lowest product with the learned potential PET-MAD and D3(BJ), 3 runs (105 to 109 atoms): 451 to 853 s each on 16 vCPUs (AMD EPYC).", "r²SCAN+rVV10 relaxation in VASP, with the learned potential PET-MAD choosing the steps, 19 runs (103 to 109 atoms): 179 to 794 s each on 32 vCPUs (AMD EPYC, Intel Xeon).", "r²SCAN+rVV10 relaxation of a molecule in VASP, with the learned potential PET-MAD choosing the steps, 3 runs (2 to 5 atoms): 92 to 136 s each on 8 vCPUs (AMD EPYC).", "r²SCAN+rVV10 single point of a molecule in VASP, after a rough start in RPBE, 3 runs (2 to 5 atoms): 82 to 95 s each on 8 vCPUs (AMD EPYC).", "relaxations with the learned potential PET-MAD and D3(BJ) (107 atoms): 586 s on 8 vCPUs (AMD EPYC).", "search for the step's paths with the learned potential PET-MAD and D3(BJ) (109 atoms): 4,467 s on 16 vCPUs (AMD EPYC).", "starts for a second search with the learned potential PET-MAD and D3(BJ) (109 atoms): 336 s on 8 vCPUs (Intel Xeon).", "searches for saddles and their ends with a learned potential, and not DFT (109 atoms): 31 s on one shared H100.", "single points on a second search's paths with the learned potential PET-MAD and D3(BJ) (109 atoms): 79 s on 4 vCPUs (Intel Xeon).", "r²SCAN+rVV10 search for saddles and their ends in VASP, with the learned potential PET-MAD choosing the steps (109 atoms): 2,473 s on 32 vCPUs (AMD EPYC).", "first guesses at the step's saddles with the learned potential PET-MAD and D3(BJ) (109 atoms): 605 s on 16 vCPUs (AMD EPYC).", "relaxations with a learned potential, and not DFT (104 atoms): 17 s on one shared H100.", "checks of the proposed structures with the learned potential PET-MAD and D3(BJ) (109 atoms): 64 s on 8 vCPUs (Intel Xeon).", "rev-vdW-DF2 single point of a molecule in VASP, after a rough start in RPBE, 2 runs (2 to 5 atoms): 32 to 34 s each on 8 vCPUs (AMD EPYC).", "RPBE single point of a molecule in VASP, after a rough start in RPBE, 2 runs (2 to 5 atoms): 15 to 20 s each on 8 vCPUs (AMD EPYC).", "HSE06-D3(BJ) single point of a molecule in VASP, after a rough start in RPBE, 2 runs (2 to 5 atoms): 27 to 30 s each on 8 vCPUs (AMD EPYC).", "rev-vdW-DF2 single point in VASP, after a rough start in RPBE, 8 runs (104 to 109 atoms): 104 to 167 s each on 16 vCPUs (AMD EPYC, Intel Xeon).", "RPBE single point in VASP, after a rough start in RPBE, 8 runs (104 to 109 atoms): 50 to 153 s each on 16 vCPUs (AMD EPYC, Intel Xeon).", "HSE06-D3(BJ) single point in VASP, after a rough start in RPBE, 8 runs (104 to 109 atoms): 136 to 361 s each on 32 vCPUs (AMD EPYC, Intel Xeon).", "r²SCAN+rVV10 force constants by finite differences in VASP, 8 runs (104 to 109 atoms): 1,077 to 3,734 s each on 32 vCPUs (AMD EPYC, Intel Xeon).", "r²SCAN+rVV10 force constants by finite differences in VASP, 2 runs (2 to 5 atoms): 263 to 644 s each on 8 vCPUs (AMD EPYC).", "search for adsorbed complexes with the learned potential PET-MAD and D3(BJ) (109 atoms): 553 s on 16 vCPUs (AMD EPYC)."]}